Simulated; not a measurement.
{"subject": "A step of wet etching: the Sc–O bond of Sc(OH)F(H₂O)–OSc(OH)₂(H₂O), attacked in water by H₃O⁺ (hydrolysis), with 3 further water molecules", "context": "The cluster is a free molecule that stands for one site of Sc₂O₃, with no lattice to hold it. A metal starts with at most four neighbours here, fewer than it has in many solids, and so may react far more easily than its film. Its levels include its uptake of water, which is taken to be fast, so they aren't like for like with a nonmetal's. It can take up only the case's own few waters, which it shares with any second metal, so it may still have too few. The etchant is met in acid baths. Clusters and etchants are crossed systematically, so this needn't be a workable etch, and one step's rate isn't a film's etch rate.", "cluster_smiles": "[OH][Sc]([OH])(<-[OH2])[O:2][Sc:1]([OH])(<-[OH2])[F]", "etchant_smiles": "[OH3+:3]", "numbered_atoms": "1 is the centre, 2 leaves it, and 3 or an atom like it attacks. Protons on N, O, S and halogens are free to move, so the names are of the starting forms.", "total_charge": 1, "method": {"search": "A learned potential (OrbMol-v2), with a correction for the solvent that we fitted to DFT, searched at random for the complexes, intermediates and saddles, with protons passing directly or by way of the other molecules. It kept only paths on which the named etchant breaks the named bond, though a water may bind the centre too, and which leave the cluster's other bonds whole. So an attack by another of the molecules, on another bond or on a capping group may be faster. It also left out structures with a further bridge to a metal, which can be much lower. Most of that search ran on a quicker network that we taught to copy the potential, which then refined the lowest. A second search tried more of the waters on each metal, and other ways of sharing them and their protons, at the minima and saddles of the likelier paths, and a third did so again at those that then seemed to decide the barrier. DFT converged those that seemed clearly lower, and ωB97M-V chose among them. B3LYP-D4 binds each of a metal's ligands about 10 kJ/mol more weakly than ωB97M-V. That, and its liking for H₃O⁺, were then allowed for in choosing those forms, the paths and the side wells. All structures are closed shells, so no path by way of radicals, or of the solid's own electrons and holes, was searched.", "structures_and_vibrations": "B3LYP-D4 in PySCF, in a C-PCM continuum of water with SMD's radii (but at least 2 Å for metals), then converged the lowest candidates, followed each saddle downhill to both its ends by relaxations in short steps, and gave the vibrations, by differences of its forces. Its basis is def2-SVP on H to F, and def2-TZVP on heavier atoms without the main groups' f functions, with diffuse functions on N, chalcogens and halogens. Every structure, vibration and energy here is from DFT or beyond. ", "energies": "Final energies are single points by PySCF, in the def2-TZVPD basis with density fitting, in SMD's continuum of water at 25 °C, with SMD18's radii for Br and I and at least 2 Å for each metal. Elements past Kr have def2's scalar-relativistic core potentials, and there is no other relativity, no spin–orbit coupling and no counterpoise correction. The second continuum is C-PCM, with 1.2 times the van der Waals radii (1.32 Å for H, and at least 2.4 Å for metals) and no surface tensions. The values in a vacuum are on the same structures. There most ions with two or more negative charges don't bind their last electrons, which only the basis holds in. CCSD(T) is a composite estimate of its basis limit in a vacuum, with ωB97M-V's solvation energy added: Hartree–Fock in quadruple zeta, MP2's correlation extrapolated from triple and quadruple zeta (both by PySCF), and Psi4's DLPNO-CCSD(T) less its local MP2 in triple zeta, with its normal cut-offs, but for a tight one on pairs and looser ones on triples. The bases are jun-cc-pV(n+d)Z for H, B to F and Al to Cl, cc-pwCVnZ for the d block, and aug-cc-pwCVnZ less its highest diffuse shell for the heavier p block, with core potentials from Cu on. The d block's outer cores and the heavier p block's d shells are correlated, and other cores are frozen. On 14 small reactions of ours, the local approximation was 0.014 eV (0.6% of their mean size) from canonical CCSD(T) on average, and at most 0.04 eV (3%), and bound every complex a little too weakly.", "charges_and_bond_orders": "Charges, Wiberg's bond orders (both in intrinsic atomic orbitals) and frontier levels are ωB97M-V's in SMD. Atoms are numbered by their lines in that point's own structure, and angles are in degrees.", "free_energies": "A free energy adds to each method's energy the zero-point and thermal terms of a rigid rotor and harmonic oscillator, with Grimme's free-rotor entropy for soft modes, at 1 mol/L. Each state is the lowest arrangement that was found for it, with no symmetry number or entropy of conformers, so values are for one bond. Changes of conformer and of hydrogen bonds, the moves of protons away from an intermediate's centre or within the reactants' and products' complexes, and a metal's uptake of water are all taken to be fast.", "barriers_and_rates": "The barrier is the largest rise in free energy along the path, from the separate reactants, their complex, or any intermediate that is reached before that rise's top. B3LYP-D4, with estimated thermal terms, judges which minima off the path are so reached. But where such a minimum seemed deep enough to raise the barrier, and its way in lay within about 30 kJ/mol of that top, ωB97M-V at 25 °C settles it for all methods. Every method's barrier is along the path that is lowest by ωB97M-V, which needn't be its own lowest. Rates are Eyring's, with no tunnelling or recrossing. The continuum is that of pure water at 25 °C at every temperature, which is a rough stand-in for a hot or concentrated bath, and its own entropy is counted in the energy. Bringing molecules together costs a gas's entropy here, so a barrier from the separate reactants probably grows too fast with temperature, by roughly 15 kJ/mol in 100 K, and these rates give no reliable activation energy."}, "known_errors": "These calculations missed their check against measurements, in every method. On 31 measured rates of molecules in water, ωB97M-V's barriers are 13 kJ/mol (17%) off on average, which is over a hundredfold in rate. It orders 49 of 53 clearly different pairs of molecules' rates rightly, but its differences are about as far off as the measured ones are large. Against 19 etch rates of Si, Ge and their compounds, each taken as one site's barrier, it's 27 kJ/mol (30%) off, and orders only 16 of 21 clear pairs rightly, so it doesn't predict selectivities. Its 22 activation energies are 30 kJ/mol (51%) too low on average. No molecule tested an oxidation, fluoride's attack on Si, or any bond of Si or Ge but Si–O, and nothing tested HfO₂, ZrO₂, a low-k film or any III–V compound but AlN. For metals, ωB97M-V's barriers are 15 kJ/mol (29%) too low on average for eight exchanges on dissolved Al and Ga. Against nine etch rates of metals' oxides they are 44 (54%) too low, and order only 8 of 14 clear pairs rightly. Water's own path also runs in such a bath, so a barrier above water's doesn't mean that this etchant slows the step. In our own tests, three new searches in place of the one, with an earlier and less thorough way of following them up, moved 102 barriers by 4 kJ/mol (6%) on average, 13 of them by over 10, and by at most 26. Converging and vibrating the structures again in a triple-zeta basis on every atom moved 21 smaller cases' barriers by 1.2 kJ/mol (1.4%) on average, and by at most 4. The forces leave out the grid's response. Adding it, on a finer grid, moved 34 structures' free energies by 0.3 kJ/mol on average (0.4% of a typical barrier), and by at most 3.", "separate_reactants": {"about": "The zero of every level is the cluster alone at 1 mol/L, and the etchant together with its waters at 1 mol/L, each in the continuum. The cluster's form has OH(Sc) and OH(Sc)(Sc) in place of the named form's O(Sc)(Sc) and OH₂(Sc), since none was found that is clearly lower by ωB97M-V. Its metal has taken up no more water there, so the other levels include any that it then binds.", "cluster": {"centre": "Sc6", "centre's_charge": 1.51, "centre's_neighbours": [{"atoms": "Sc6–O5", "group": "OH(Sc), which leaves", "length_ang": 2.064, "bond_order": 0.48, "charge": -0.85, "hydrogen_bonds_accepted": 0}, {"atoms": "Sc6–O7", "group": "OH", "length_ang": 1.941, "bond_order": 0.8, "charge": -0.92, "hydrogen_bonds_accepted": 0, "angle_from_the_leaving_atom": 111}, {"atoms": "Sc6–O8", "group": "OH", "length_ang": 2.0, "bond_order": 0.62, "charge": -0.88, "hydrogen_bonds_accepted": 1, "angle_from_the_leaving_atom": 102}, {"atoms": "Sc6–F9", "group": "F", "length_ang": 1.921, "bond_order": 0.65, "charge": -0.63, "hydrogen_bonds_accepted": 0, "angle_from_the_leaving_atom": 110}], "highest_filled_eV": -10.914, "lowest_empty_eV": 0.464, "imaginary_modes_counted_as_real_per_cm": ["29i"]}, "etchant_with_its_waters": {"molecules": "H₃O⁺ + 3 H₂O", "highest_filled_eV": -12.24, "imaginary_modes_counted_as_real_per_cm": ["30i"]}}, "mechanism": "hydrolysis, in which the metal's uptake of water isn't counted as a step of its own", "lowest_path_found": [{"point": "the reactants' complex", "molecules": "Sc₂H₁₆O₁₀F⁺", "free_energy_at_25_C_kJ_per_mol": {"ωB97M-V": -133.1, "PBE0-D3(BJ)": -103.0, "r²SCAN-D4": -121.0, "LC-ωPBE-D3(BJ)": -117.8, "ωB97M-V in C-PCM": -162.8}, "energy_without_thermal_terms_by_ωB97M-V_kJ_per_mol": -211.0, "centre": "Sc6", "centre's_charge": 1.41, "centre's_neighbours": [{"atoms": "Sc6–O5", "group": "OH(Sc), which leaves", "length_ang": 2.082, "bond_order": 0.49, "charge": -0.82, "hydrogen_bonds_accepted": 0}, {"atoms": "Sc6–O7", "group": "OH₂", "length_ang": 2.199, "bond_order": 0.32, "charge": -0.76, "hydrogen_bonds_accepted": 0, "angle_from_the_leaving_atom": 90}, {"atoms": "Sc6–O8", "group": "OH₂", "length_ang": 2.289, "bond_order": 0.27, "charge": -0.71, "hydrogen_bonds_accepted": 0, "angle_from_the_leaving_atom": 87}, {"atoms": "Sc6–F9", "group": "F", "length_ang": 1.934, "bond_order": 0.65, "charge": -0.62, "hydrogen_bonds_accepted": 0, "angle_from_the_leaving_atom": 101}, {"atoms": "Sc6–O10", "group": "OH₂", "length_ang": 2.256, "bond_order": 0.29, "charge": -0.7, "hydrogen_bonds_accepted": 0, "angle_from_the_leaving_atom": 168}, {"atoms": "Sc6–O11", "group": "OH", "length_ang": 2.009, "bond_order": 0.64, "charge": -0.87, "hydrogen_bonds_accepted": 1, "angle_from_the_leaving_atom": 93}]}, {"point": "saddle 1", "what": "Between the two ends of its descents, Sc6–O5 breaks.", "unstable_mode_per_cm": "84i", "that_mode_mostly_changes": ["O5–Sc6"], "free_energy_at_25_C_kJ_per_mol": {"ωB97M-V": -85.3, "PBE0-D3(BJ)": -64.5, "r²SCAN-D4": -80.9, "LC-ωPBE-D3(BJ)": -74.5, "ωB97M-V in C-PCM": -115.5}, "energy_without_thermal_terms_by_ωB97M-V_kJ_per_mol": -161.7, "centre": "Sc6", "centre's_charge": 1.46, "centre's_neighbours": [{"atoms": "Sc6–O5", "group": "OH(Sc), which leaves", "length_ang": 3.067, "bond_order": 0.07, "charge": -0.84, "hydrogen_bonds_accepted": 1}, {"atoms": "Sc6–O7", "group": "OH", "length_ang": 2.005, "bond_order": 0.62, "charge": -0.88, "hydrogen_bonds_accepted": 1, "angle_from_the_leaving_atom": 83}, {"atoms": "Sc6–O8", "group": "OH₂", "length_ang": 2.257, "bond_order": 0.28, "charge": -0.71, "hydrogen_bonds_accepted": 0, "angle_from_the_leaving_atom": 75}, {"atoms": "Sc6–F9", "group": "F", "length_ang": 1.913, "bond_order": 0.69, "charge": -0.6, "hydrogen_bonds_accepted": 0, "angle_from_the_leaving_atom": 164}, {"atoms": "Sc6–O11", "group": "OH₂", "length_ang": 2.192, "bond_order": 0.32, "charge": -0.76, "hydrogen_bonds_accepted": 0, "angle_from_the_leaving_atom": 54}, {"atoms": "Sc6–O12", "group": "OH", "length_ang": 2.015, "bond_order": 0.62, "charge": -0.87, "hydrogen_bonds_accepted": 1, "angle_from_the_leaving_atom": 88}]}, {"point": "the products' complex", "molecules": "ScH₁₀O₆⁺ + ScH₆O₄F", "free_energy_at_25_C_kJ_per_mol": {"ωB97M-V": -95.9, "PBE0-D3(BJ)": -77.3, "r²SCAN-D4": -91.0, "LC-ωPBE-D3(BJ)": -85.7, "ωB97M-V in C-PCM": -128.3}, "energy_without_thermal_terms_by_ωB97M-V_kJ_per_mol": -168.6, "centre": "Sc6", "centre's_charge": 1.47, "centre's_neighbours": [{"atoms": "Sc6–O5", "group": "OH₂(Sc), which leaves", "length_ang": 3.82, "bond_order": 0, "charge": -0.73, "hydrogen_bonds_accepted": 0}, {"atoms": "Sc6–O7", "group": "OH", "length_ang": 1.999, "bond_order": 0.62, "charge": -0.89, "hydrogen_bonds_accepted": 1}, {"atoms": "Sc6–O8", "group": "OH", "length_ang": 1.991, "bond_order": 0.64, "charge": -0.88, "hydrogen_bonds_accepted": 1}, {"atoms": "Sc6–F9", "group": "F", "length_ang": 1.932, "bond_order": 0.64, "charge": -0.62, "hydrogen_bonds_accepted": 0}, {"atoms": "Sc6–O11", "group": "OH₂", "length_ang": 2.238, "bond_order": 0.31, "charge": -0.7, "hydrogen_bonds_accepted": 0}, {"atoms": "Sc6–O12", "group": "OH₂", "length_ang": 2.15, "bond_order": 0.39, "charge": -0.73, "hydrogen_bonds_accepted": 0}]}], "barrier": {"at_25_C_kJ_per_mol": {"ωB97M-V": 47.7, "PBE0-D3(BJ)": 38.5, "r²SCAN-D4": 40.1, "LC-ωPBE-D3(BJ)": 43.2, "ωB97M-V in C-PCM": 47.3}, "range_over_the_methods_kJ_per_mol": 9.2, "that_range_as_percent_of_ωB97M-V's_barrier": 19, "by_ωB97M-V_it_runs": "from the reactants' complex to saddle 1", "its_parts_by_ωB97M-V_kJ_per_mol": {"energy_in_a_vacuum": 48.3, "the_continuum": 1.0, "zero_point_energy": -2.7, "thermal_enthalpy": -2.8, "minus_T_times_entropy": 3.9}, "the_same_rise_by_the_structures'_B3LYP-D4_kJ_per_mol": 40.2}, "rates": [{"celsius": 25, "barrier_by_ωB97M-V_kJ_per_mol": 47.7, "log10_of_the_rate_per_second_with_1_mol_per_L_of_etchant": {"ωB97M-V": 4.4, "PBE0-D3(BJ)": 6.0, "r²SCAN-D4": 5.8, "LC-ωPBE-D3(BJ)": 5.2, "ωB97M-V in C-PCM": 4.5}}, {"celsius": 80, "barrier_by_ωB97M-V_kJ_per_mol": 48.6, "log10_of_the_rate_per_second_with_1_mol_per_L_of_etchant": {"ωB97M-V": 5.7, "PBE0-D3(BJ)": 7.0, "r²SCAN-D4": 6.8, "LC-ωPBE-D3(BJ)": 6.3, "ωB97M-V in C-PCM": 5.7}}, {"celsius": 160, "barrier_by_ωB97M-V_kJ_per_mol": 50.2, "log10_of_the_rate_per_second_with_1_mol_per_L_of_etchant": {"ωB97M-V": 6.9, "PBE0-D3(BJ)": 8.0, "r²SCAN-D4": 7.8, "LC-ωPBE-D3(BJ)": 7.4, "ωB97M-V in C-PCM": 7.0}}], "net_reaction": {"about": "That bond's reaction with the neutral reagent, between separate molecules in the continuum with no explicit water, each at 1 mol/L but for water, which is pure. The form of [OH][Sc]([OH])(<-[OH2])[O][Sc]([OH])(<-[OH2])[F] that is used has OH(Sc) and OH(Sc)(Sc) in place of the named form's O(Sc)(Sc) and OH₂(Sc), since none was found that is clearly lower by ωB97M-V. Against eight measured equilibria, ωB97M-V's net reactions are 28 kJ/mol (109%) too favourable for the four in which HF replaces a borate's OH, and 6 (47%) off on average for the rest.", "smiles": "O + [OH][Sc]([OH])(<-[OH2])[O][Sc]([OH])(<-[OH2])[F] >> [OH][Sc]([OH])(<-[OH2])[F] + [OH][Sc]([OH])([OH])<-[OH2]", "free_energy_at_25_C_kJ_per_mol": {"ωB97M-V": 36.4, "PBE0-D3(BJ)": 42.9, "r²SCAN-D4": 40.1, "LC-ωPBE-D3(BJ)": 40.8, "CCSD(T)": 39.9, "ωB97M-V in C-PCM": 42.6}, "energy_without_thermal_terms_by_ωB97M-V_kJ_per_mol": 64.9}, "starts_in_the_search": 11779, "series": ["M(OH)F(H₂O)–OM(OH)₂(H₂O), in which what changes is the element M", "Sc(OH)F(H₂O)–OSc(OH)₂(H₂O) with each etchant"], "structures_ang": {"the separate cluster": ["O 1.640 -1.200 -2.056", "Sc 1.354 0.301 -0.871", "O 2.395 1.868 -1.293", "O 1.647 -0.334 1.131", "O -0.656 0.709 -0.773", "Sc -1.919 0.126 0.752", "O -3.377 -0.952 0.058", "O -0.684 -0.930 1.917", "F -2.550 1.676 1.696", "H 2.375 -1.368 -2.662", "H 3.114 1.994 -1.928", "H 2.114 0.226 1.771", "H 0.742 -0.618 1.553", "H -4.328 -0.797 0.132", "H -1.057 1.171 -1.527", "H -0.810 -1.872 2.100"], "the reactants' complex": ["O 1.130 -0.742 -1.753", "Sc -0.783 -0.102 -1.591", "O -1.321 -1.784 -0.241", "O -0.818 1.331 -2.941", "O -0.329 1.019 0.120", "Sc 0.788 0.479 1.792", "O 2.293 -0.449 0.483", "O 2.064 2.339 1.405", "F -0.066 1.538 3.167", "O 2.377 0.003 3.323", "O -0.159 -1.281 1.991", "O -3.013 0.316 -1.308", "O -1.446 -1.610 -3.134", "H 1.373 -1.528 -2.261", "H 2.437 2.461 0.517", "H 1.705 3.204 1.659", "H -1.590 1.840 -3.222", "H 1.902 -0.599 -0.462", "H 3.162 -0.035 0.374", "H -1.971 -1.296 -3.887", "H -2.251 -2.021 -0.110", "H 2.149 0.039 4.265", "H -0.350 1.974 -0.041", "H -0.916 -1.648 0.689", "H -0.664 -1.509 2.784", "H -3.325 1.208 -1.526", "H -3.419 0.097 -0.454", "H -1.861 -2.440 -2.847", "H 2.903 -0.804 3.206"], "saddle 1": ["O -0.711 -0.738 1.653", "Sc 1.299 -0.142 0.998", "O 3.227 0.125 0.827", "O 1.739 -2.175 1.828", "O 0.757 -0.741 -0.847", "Sc -1.922 0.469 -1.722", "O -0.965 2.198 -1.383", "O -0.694 0.304 -3.609", "F -3.560 0.827 -2.644", "O 1.396 0.641 3.123", "O -1.408 -1.662 -1.738", "O -2.555 0.220 0.174", "O 0.702 1.874 0.522", "H -1.490 -0.347 1.107", "H -0.855 -0.424 -4.230", "H -0.552 1.096 -4.153", "H 1.043 -2.851 1.819", "H 2.555 -2.623 1.555", "H -0.570 2.696 -2.113", "H 0.550 2.531 1.217", "H 3.978 -0.199 1.341", "H 2.248 0.624 3.585", "H 1.376 -0.618 -1.581", "H -0.468 -1.513 -1.349", "H -1.890 -2.226 -1.114", "H -0.981 -0.754 2.582", "H -3.009 0.956 0.609", "H 0.032 2.054 -0.239", "H 0.728 0.393 3.781"], "the products' complex": ["O -1.780 -1.142 0.332", "Sc -1.451 0.054 -1.247", "O -3.284 0.624 -1.621", "O 0.651 -0.557 -1.420", "O -0.801 1.652 0.044", "Sc 1.543 -0.277 2.363", "O 2.312 -0.518 0.533", "O 0.196 1.189 2.348", "F 2.209 -1.309 3.854", "O -0.804 1.468 -2.911", "O 3.121 1.209 2.919", "O 0.016 -1.746 2.001", "O -1.641 -1.540 -2.805", "H -2.666 -1.244 0.707", "H -0.338 1.495 3.095", "H -0.416 1.492 0.983", "H 0.956 -1.216 -2.059", "H 1.329 -0.542 -0.652", "H 3.143 -0.087 0.289", "H -1.091 -2.338 -2.739", "H -3.671 1.036 -2.405", "H -1.439 1.694 -3.609", "H -0.346 2.422 -0.329", "H 3.204 2.024 2.398", "H 4.029 0.905 3.084", "H 0.249 -2.680 1.897", "H -0.736 -1.531 1.318", "H -2.538 -1.850 -3.011", "H 0.043 1.312 -3.358"]}, "run_times": ["search by a learned potential (OrbMol-v2) plus a model of solvation (29 atoms): 587 s on 32 vCPUs (Intel Xeon).", "convergence of saddles, with the descents to their ends, by B3LYP-D4 in C-PCM water, in PySCF, 2 runs (29 atoms): 796 to 1,167 s each on 16 vCPUs (AMD EPYC).", "relaxation of the lowest candidates by B3LYP-D4 in C-PCM water, in PySCF, 4 runs (29 atoms): 358 to 771 s each on 16 vCPUs (AMD EPYC, Intel Xeon).", "search by a learned potential (OrbMol-v2) plus a model of solvation, 7 runs (13 to 29 atoms): 80 to 813 s each on 16 vCPUs (AMD EPYC, Intel Xeon).", "vibrations by B3LYP-D4 in C-PCM water, in PySCF, 3 runs (29 atoms): 655 to 1,244 s each on 32 vCPUs (AMD EPYC).", "def2-TZVPD single points in PySCF, in four functionals in SMD water, and in ωB97M-V also in C-PCM and a vacuum, 6 runs (29 atoms): 1,021 to 1,362 s each on 8 vCPUs (AMD EPYC).", "relaxation of the lowest candidates by B3LYP-D4 in C-PCM water, in PySCF, 2 runs (16 atoms): 301 to 351 s each on 8 vCPUs (AMD EPYC).", "vibrations by B3LYP-D4 in C-PCM water, in PySCF, 2 runs (16 atoms): 289 to 435 s each on 16 vCPUs (AMD EPYC, Intel Xeon).", "def2-TZVPD single points in PySCF, in four functionals in SMD water, and in ωB97M-V also in C-PCM and a vacuum, 6 runs (3 to 16 atoms): 18 to 655 s each on 4 vCPUs (AMD EPYC).", "relaxation of the lowest candidates by B3LYP-D4 in C-PCM water, in PySCF, 4 runs (3 to 13 atoms): 17 to 136 s each on 4 vCPUs (AMD EPYC).", "vibrations by B3LYP-D4 in C-PCM water, in PySCF, 4 runs (3 to 13 atoms): 7 to 149 s each on 4 vCPUs (AMD EPYC, Intel Xeon).", "search by a learned potential (OrbMol-v2) plus a model of solvation, 3 runs (3 to 10 atoms): 10 to 259 s each on 4 vCPUs (AMD EPYC)."]}